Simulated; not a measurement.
{"formula": "K4Pu3ZrTe8", "space_group": "R-3m", "property": "band gap", "method": {"name": "HSE06, without phonons or spin–orbit coupling", "program": "The DFT code, with its own PAW data", "known_error": "We have no test on such magnets, and in our tests on four magnetic dioxides of actinides HSE06 missed the measured gap by 0.3 eV on average."}, "notes": ["HSE06 with spin–orbit coupling isn't set up here for magnets.", "Spin–orbit coupling, which is left out, splits a partly filled f shell, and may change this gap markedly.", "The remaining notes are on the crystal's structure and ground state.", "A partly filled 5f shell has several states in r²SCAN, and a calculation can end in one that is up to 0.1 eV per atom above the lowest, with another gap and another ranking of the magnetic orders. In our tests, r²SCAN's volumes for metals with moments on plutonium ran from 6% too small to 10% too large.", "The ground state's moments on plutonium are the spins alone, without the orbital moments that spin–orbit coupling brings. The real moments on plutonium, and their order, may be quite different, and in many such metals they vanish.", "r²SCAN+rVV10 can give a metal moments that are too large, or that the real one lacks, and can choose the wrong order."], "caution": "The crystal's structure or ground state is in some doubt; see the notes after the results.", "values": {"band_gap_eV": 0.44, "gap_type": null, "least_direct_gap_eV": null, "band_gap_with_spin_orbit_eV": null}, "structure": {"cell": {"a": 9.011, "c": 24.192}, "sites": [["K", "3a", 0, 0, 0], ["K", "9e", 0.5, 0, 0], ["Pu", "9d", 0.5, 0, 0.5], ["Zr", "3b", 0, 0, 0.5], ["Te", "6c", 0, 0, 0.2399], ["Te", "18h", 0.1568, 0.8432, 0.5696]], "relaxed_in": "r²SCAN+rVV10", "starting_structure": "a calculated one from the Alexandria database"}, "ground_state": {"method": "r²SCAN+rVV10", "program": "dft", "energy_above_hull_meV_per_atom": 5, "band_gap_eV": 0.0, "band_gap_with_spin_orbit_eV": 0.0, "magnetic_order": "ferromagnetic", "kind_of_order_is_decided_in_this_method": false}, "notes_on_the_results": {"notes": ["By itself the majority spin has a gap of 0.44 eV, and the minority spin one of 2.27.", "The band edges were sought over the whole zone, but the least direct gap wasn't.", "HSE06's state is the lowest that the DFT code found in a search among other orbitals, spin states and valences, in the ground state's cell and magnetic order.", "It lies 5.6 meV per atom below the state that HSE06 reaches without a search, which has no gap.", "The search can miss a lower state, and doesn't try orders of the charges or orbitals that need a larger cell.", "The gap is from a k-mesh of 27 points, and is 1% wider on one of 64.", "The remaining notes are on the crystal's structure and ground state.", "The magnetic order is undecided, since the lowest states are too close to rank with confidence.", "The ground state's Fermi level lies about 0.1 eV above a gap of about 0.4 eV, with 1 electron between them for every 16 atoms. DFT can miss strong correlation in the 5f bands of plutonium, so the real states at the Fermi level may be quite different."]}, "run_times": {"this_property": ["HSE06 single point (16 atoms, 3×3×3 k-mesh, spin-polarised): 96 s on 16 vCPUs (Intel Xeon).", "HSE06 search for a lower state of the electrons (16 atoms, 3×3×3 k-mesh, spin-polarised): 52 min on 16 vCPUs (Intel Xeon).", "HSE06 single point with a search for the band edges (16 atoms, 3×3×3 k-mesh, spin-polarised): 58 s on 16 vCPUs (Intel Xeon).", "HSE06 single point with a search for the band edges, on a denser k-mesh (16 atoms, 4×4×4 k-mesh, spin-polarised): 2.7 min on 16 vCPUs (Intel Xeon).", "Together these used 15 vCPU-hours."]}}